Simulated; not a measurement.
{"formula": "YTi2Rh4Al", "space_group": "R-3m", "property": "optical response and colour of a metal", "method": {"name": "r²SCAN", "program": "dft", "known_error": "In our tests on 21 metals, its reflectance near 633 nm missed the measured one by 4 percentage points in the median, but by 19 to 28 in copper, TiN and AuAl₂, and in an earlier test by 38 in VN."}, "notes": ["The spectrum is that of independent particles, without local fields or spin–orbit coupling. The free electrons' damping isn't calculated, but taken as 0.1 eV. The transitions between bands are smeared by 0.1 eV, and their lifetimes, which would smooth peaks and dips, are left out.", "A reflectance is a flat surface's at normal incidence, and the colour is that of its mirror reflection in daylight. They and ε are means over polarisations. The film is free-standing and has that mean ε, and the sunlight is AM1.5G. The sphere is far smaller than the wavelength, and a value for a range is a mean over photon energy. The dip is the lowest clear local minimum from 390 to 750 nm, and its place is only rough.", "The lowest plasmon is taken as the first energy at which ε₁ rises through zero with an ε₂ under 2, or under 5 if that zero is sharp. The strongest peak of energy loss can lie far higher. Over 8 eV ε₁ often grazes zero, so the plasmon can be many eV wide, and another zero could have counted. Its energy hasn't been tested against measurement."], "values": {"unscreened_plasma_energy_of_free_electrons_eV": 3.68, "least_unscreened_plasma_energy_over_polarisations_eV": 3.07, "polarisation_of_plasmon_and_onset": "across c", "lowest_plasmon_eV": 14.25, "interband_onset_eV": null, "reflectance_percent": {"450 nm": 44, "550 nm": 51, "633 nm": 52, "650 nm": 54}, "permittivity_at_633_nm": {"ε1": 1.3, "ε2": 19}, "dip_in_reflectance": {"wavelength_nm": 440, "reflectance_percent": 43}, "interband_ε2": {"0.5 eV": 37, "0.75 eV": 37, "1 eV": 35, "1.25 eV": 26, "1.5 eV": 26, "2 eV": 19, "3 eV": 16, "5 eV": 10}, "colour_CIELAB": {"L*": 76, "a*": -2, "b*": 6, "C*": 6}, "sunlight_absorbed_by_an_opaque_piece_percent": 45, "daylight_through_a_10_nm_film_percent": 24, "width_of_hyperbolic_range_eV": 0.0, "absorption_of_a_small_sphere_in_water_um2_per_um3": {"400 to 700 nm": 13, "700 to 1350 nm": 4.9}, "mean_interband_ε2_from_800_to_2500_nm": 32}, "structure": {"cell": {"a": 4.327, "c": 23.733}, "sites": [["Y", "3a", 0, 0, 0], ["Ti", "6c", 0, 0, 0.2405], ["Rh", "6c", 0, 0, 0.1305], ["Rh", "6c", 0, 0, 0.3949], ["Al", "3b", 0, 0, 0.5]], "relaxed_in": "r²SCAN", "starting_structure": "a calculated one from the Alexandria database"}, "ground_state": {"method": "r²SCAN", "program": "dft", "energy_above_hull_meV_per_atom": 92, "magnetic_order": "none"}, "notes_on_the_results": {"notes": ["The free electrons' plasma energy is 3.68 eV (3.9 across c and 3.1 along c). The plasmon is given for light polarised across c, where the crystal conducts best. That polarisation's ε₁ first rises through zero at 1.56 eV, but with an ε₂ of 23 that is too damped to count as a plasmon. The lowest zero that is sharp, or has little loss, is the plasmon at 14.25 eV.", "Up to 8 eV, the mean ε₂ of the transitions between bands has a local peak of 20 at 3.8 eV. For light polarised across c, the ε₂ of the transitions between bands is already over 1 at 0.3 eV, the lowest energy that is looked at, so no onset is given. A clear window, in which it stays under 1 just above the plasmon, is looked for only where the plasmon lies under 5 eV.", "At 633 nm, depending on the polarisation, it reflects 51% across c and 54% along c, a contrast of 2 points by the unrounded values.", "The absorption of a small sphere of it in water has no strong, clear peak between 0.5 and 5 eV, but rises to 52 μm² per μm³ by 5 eV. The sphere's plasmon needs ε₁ near −3.5 and a small ε₂.", "From 0.64 eV to 1.56 eV, ε₁ is negative for one polarisation and positive for another, and that is the widest of several such stretches. But to count as hyperbolic it has to be larger in size than ε₂ in both, and no such range is 0.05 eV wide. Within that stretch it comes nearest at 1.08 eV, where ε is −7.1 + 34i across c and 10 + 26i along c."]}, "run_times": {"this_property": ["r²SCAN single point with independent-particle optics (8 atoms, 500 k-points, 128 bands, k·p interpolation between the k-points): 48 s on 4 vCPUs (AMD EPYC)."]}}